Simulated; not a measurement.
{"material": "P6₃/mmc TiSe(10-10) on Fm-3m Cu(111)", "family": "joints between two conductors", "design": {"substrate": "Cu", "film": "TiSe", "fit": 1}, "method": "One abrupt interface between two stoichiometric slabs in vacuum, at 0 K, with the film strained to the substrate. Indices are on the axes of each space group's standard setting. Each crystal was relaxed beforehand in r²SCAN+rVV10 in VASP. The learned potential PET-MAD ranked its faces and endings, and with D3 chose the arrangement, and but for magnetic metals and some other magnets set the film's thinning and inner displacements and each slab's far face, which DFT holds as they are. r²SCAN+rVV10 in our DFT code (PAW, 480 eV, dipole correction) relaxed up to 6 Å on each side of the interface, and the same atoms of each slab alone, for up to three pairs of endings. The values are those of the pair with the highest work of separation less the cost of its two cuts, which is the potential's less what the bare slabs gain in DFT.", "check_against_measurements": {"summary": "The works were compared with published values for 30 pairs. The 6 pairs of solid elements, whose values rest on estimated surface energies, were 0.27 J/m² off (root mean square), but the 24 of a metal on a carbide, nitride or boride, mostly measured as liquid drops and then raised by 28% (the median by which the solid metals' calculated surface energies exceed their liquids' measured surface tensions), were 1.3 J/m² too high on average, and their differences hardly beat predicting none (1.15 against 1.26 J/m²). The work functions of 41 faces, nearly all of elements, were 0.31 eV off, and 0.11 eV too low on average. Works between other compounds, and the distance, are unchecked. About a fifth of the library was added after this comparison: most of its magnets, ordered alloys and semimetals, every crystal of over 24 atoms, and those with Pr, Nd or a noble gas.", "properties": {"work of separation": {"bar": "missed, with an error in a change of 1.18 J/m², against a bar of 0.45 and 1.44 for predicting no change", "least_change_taken_as_resolved": "1.45 J/m²"}, "contact potential": {"bar": "missed, with an error in a change of 0.41 eV, against a bar of 0.30 and 0.82 for predicting no change", "least_change_taken_as_resolved": "0.45 eV"}}}, "warnings": ["Nothing tests how far the two crystals would react in time, or whether this interface could be grown. Other faces, endings or oxygen contents can give very different values."], "caution": "Some of these results are doubtful; see the notes after them.", "substrate": {"formula": "Cu", "space_group": "Fm-3m", "lattice_lengths_A": [3.569, 3.569, 3.569], "face": "(111)", "cells_in_the_ending": 1, "outer_planes_before_relaxing": "Cu, Cu at 2.1 Å", "bare_work_function_eV": 4.93}, "film": {"formula": "TiSe", "space_group": "P6_3/mmc", "lattice_lengths_A": [3.415, 3.415, 6.753], "face": "(10-10)", "cells_in_the_ending": 1, "outer_planes_before_relaxing": "Se, Ti₂ at 1.0 Å, Se at 2.0 Å, Se at 3.0 Å", "on_the_relaxed_bare_face": "each element's outermost atom lies at a depth of 0.0 Å for Se and 1.2 Å for Ti", "note": "The lattice lengths are the unstrained crystal's, and the bare levels the strained film's.", "bare_work_function_eV": 4.13}, "fit": "4 cells of TiSe(10-10) on 17 of Cu(111), with [0001] along [2-31], in 93.8 Å² and 166 atoms; the film is strained by +3.5% and −1.8% in the plane and −0.1% along its normal", "values": {"work_of_separation_J_per_m2": 1.67, "shortest_distance_across_A": 2.29, "contact_potential_eV": -0.8}, "standard_errors": {}, "definitions": {"work_of_separation_J_per_m2": "The energy to part the interface into two relaxed slabs, with the film still strained.", "shortest_distance_across_A": "The shortest distance between an atom of the substrate and one of the film.", "contact_potential_eV": "The film's work function less the substrate's, on the bare faces that join."}, "search": ["the learned potential PET-MAD, with D3's dispersion, relaxed 32 placings, and has a work of separation of 1.91 J/m² for this one", "TiSe ends, before relaxing and in one cell of its face, in Se, Ti₂ at 1.0 Å, Se at 2.0 Å, Se at 3.0 Å"], "other_endings": [], "bonding": "shortest distance across 2.29 Å (Se–Cu, the film's atom first); contacts within 1.17 times their covalent radii and 0.7 Å of both atoms' shortest: Se–Cu 12.8 per nm² at 2.29–2.75 Å, Ti–Cu 22.4 per nm² at 2.64–3.39 Å", "structure": {"cell_A": [[-1.262, 6.557, 0.0], [-13.882, -2.186, 0.0], [0.0, 0.0, 35.84]], "symbols": "Cu Cu Cu Cu Cu Cu Cu Cu Cu Cu Cu Cu Cu Cu Cu Cu Cu Cu Cu Cu Cu Cu Cu Cu Cu Cu Cu Cu Cu Cu Cu Cu Cu Cu Cu Cu Cu Cu Cu Cu Cu Cu Cu Cu Cu Cu Cu Cu Cu Cu Cu Cu Cu Cu Cu Cu Cu Cu Cu Cu Cu Cu Cu Cu Cu Cu Cu Cu Cu Cu Cu Cu Cu Cu Cu Cu Cu Cu Cu Cu Cu Cu Cu Cu Cu Cu Cu Cu Cu Cu Cu Cu Cu Cu Cu Cu Cu Cu Cu Cu Cu Cu Se Ti Ti Se Se Ti Ti Se Se Ti Ti Se Se Ti Ti Se Se Ti Ti Se Se Ti Ti Se Se Ti Ti Se Se Ti Ti Se Se Ti Ti Se Se Ti Ti Se Se Ti Ti Se Se Ti Ti Se Se Ti Ti Se Se Ti Ti Se Se Ti Ti Se Se Ti Ti Se", "substrate_atoms": 102, "positions_from_the_learned_potential_A": [[-11.36, 0.72, 6.58], [-12.62, 1.45, 8.6], [-12.61, 0.0, 10.64], [-11.37, 0.73, 12.68], [-12.63, 1.46, 14.79], [-12.61, -0.09, 16.75], [-12.62, 2.91, 6.58], [-13.88, 3.64, 8.6], [-13.88, 2.19, 10.64], [-12.61, 2.92, 12.73], [-13.89, 3.65, 14.8], [-13.9, 2.19, 16.91], [-8.83, 0.72, 6.58], [-10.1, 1.45, 8.6], [-10.09, 0.0, 10.64], [-8.84, 0.72, 12.66], [-10.11, 1.44, 14.71], [-9.99, -0.21, 16.57], [-10.1, 2.91, 6.58], [-11.36, 3.64, 8.6], [-11.35, 2.19, 10.64], [-10.09, 2.92, 12.7], [-11.33, 3.63, 14.81], [-11.34, 2.12, 16.9], [-10.1, -1.46, 6.58], [-11.36, -0.73, 8.6], [-12.61, 4.37, 10.64], [-10.09, -1.47, 12.68], [-11.38, -0.77, 14.68], [-12.63, 4.23, 16.9], [-6.31, 0.72, 6.58], [-7.57, 1.45, 8.6], [-7.57, 0.0, 10.64], [-6.31, 0.71, 12.65], [-7.57, 1.41, 14.68], [-7.53, -0.19, 16.73], [-7.57, 2.91, 6.58], [-8.83, 3.64, 8.6], [-8.83, 2.19, 10.64], [-7.56, 2.91, 12.69], [-8.79, 3.63, 14.76], [-8.84, 2.12, 16.68], [-8.83, 5.1, 6.58], [-8.83, -0.73, 8.6], [-10.09, 4.37, 10.64], [-8.82, 5.08, 12.66], [-8.79, -0.79, 14.66], [-10.04, 4.22, 16.95], [-3.79, 0.72, 6.58], [-5.05, 1.45, 8.6], [-5.04, 0.0, 10.64], [-3.79, 0.73, 12.64], [-5.06, 1.46, 14.66], [-5.03, -0.04, 16.65], [-5.05, 2.91, 6.58], [-6.31, 3.64, 8.6], [-6.3, 2.19, 10.64], [-5.04, 2.93, 12.67], [-6.28, 3.65, 14.76], [-6.32, 2.19, 16.68], [-6.31, 5.1, 6.58], [-6.31, -0.73, 8.6], [-7.57, 4.37, 10.64], [-6.29, 5.09, 12.68], [-6.28, -0.77, 14.69], [-7.53, 4.34, 16.98], [-1.26, 0.72, 6.58], [-2.52, 1.45, 8.6], [-2.52, 0.0, 10.64], [-1.26, 0.75, 12.65], [-2.57, 1.47, 14.64], [-2.53, 0.01, 16.73], [-2.52, 2.91, 6.58], [-3.79, 3.64, 8.6], [-3.78, 2.19, 10.64], [-2.52, 2.94, 12.66], [-3.78, 3.7, 14.7], [-3.85, 2.34, 16.64], [-3.79, 5.1, 6.58], [-5.05, 5.82, 8.6], [-5.04, 4.37, 10.64], [-3.77, 5.12, 12.66], [-5.02, 5.82, 14.69], [-5.09, 4.38, 17.0], [-12.62, -1.46, 6.58], [-13.88, -0.73, 8.6], [-13.88, -2.18, 10.64], [-12.62, -1.46, 12.67], [-13.88, -0.72, 14.69], [-1.3, 6.55, 16.89], [-13.88, 0.72, 6.58], [-1.26, 3.64, 8.6], [-1.26, 2.19, 10.64], [-13.87, 0.75, 12.68], [-1.27, 3.72, 14.69], [-1.38, 2.25, 16.55], [-1.26, 5.1, 6.58], [-2.52, 5.82, 8.6], [-2.52, 4.37, 10.64], [-1.25, 5.13, 12.68], [-2.51, 5.9, 14.72], [-2.58, 4.49, 16.8], [-6.21, 4.5, 29.26], [-7.67, 2.79, 28.0], [-6.96, -0.89, 28.01], [-9.05, 0.68, 27.43], [-7.95, 4.23, 26.07], [-9.36, 2.27, 25.3], [-8.75, -0.92, 25.3], [-7.32, 0.95, 24.31], [-6.24, 4.64, 23.26], [-7.38, 2.6, 22.36], [-7.25, -0.74, 22.19], [-9.11, 0.86, 21.33], [-8.02, 4.05, 20.3], [-5.67, 2.85, 19.41], [-5.77, -0.5, 19.19], [-7.53, 1.32, 18.59], [-9.68, 3.95, 29.26], [-11.14, 2.24, 28.0], [-10.43, -1.44, 28.01], [-12.52, 0.13, 27.43], [-11.43, 3.68, 26.07], [-12.83, 1.72, 25.3], [-12.22, -1.47, 25.3], [-10.79, 0.41, 24.31], [-9.65, 3.82, 23.27], [-11.35, 2.07, 22.2], [-10.21, -1.18, 22.42], [-12.51, -0.05, 21.4], [-11.56, 3.91, 20.33], [-9.83, 2.4, 19.25], [-8.58, -0.9, 19.4], [-10.9, 0.19, 18.63], [-13.15, 3.41, 29.26], [-14.61, 1.7, 28.0], [-13.9, -1.99, 28.01], [-2.11, 1.77, 27.43], [-14.9, 3.14, 26.07], [-2.42, 3.36, 25.3], [-1.81, 0.17, 25.3], [-14.26, -0.14, 24.31], [-13.18, 3.55, 23.27], [-14.32, 1.51, 22.38], [-0.32, 0.34, 22.19], [-2.17, 1.95, 21.32], [-1.08, 5.11, 20.33], [-12.66, 1.8, 19.57], [-12.61, -1.61, 19.28], [-0.45, 2.34, 18.64], [-2.74, 5.05, 29.26], [-4.2, 3.34, 28.0], [-3.49, -0.35, 28.01], [-5.58, 1.22, 27.43], [-4.48, 4.78, 26.07], [-5.89, 2.82, 25.3], [-5.28, -0.37, 25.3], [-3.85, 1.5, 24.31], [-2.73, 4.9, 23.27], [-4.43, 3.14, 22.18], [-3.27, -0.11, 22.37], [-5.57, 1.04, 21.32], [-4.58, 4.92, 20.28], [-2.85, 3.37, 19.14], [-1.57, 0.16, 19.47], [-3.85, 1.06, 18.59]], "relaxed_positions_A": [[-11.36, 0.72, 6.58], [-12.62, 1.45, 8.6], [-12.61, 0.0, 10.64], [-11.37, 0.73, 12.7], [-12.63, 1.46, 14.8], [-12.61, -0.08, 16.76], [-12.62, 2.91, 6.58], [-13.88, 3.64, 8.6], [-13.88, 2.19, 10.64], [-12.62, 2.92, 12.74], [-13.89, 3.66, 14.81], [-13.9, 2.19, 16.92], [-8.83, 0.72, 6.58], [-10.1, 1.45, 8.6], [-10.09, 0.0, 10.64], [-8.84, 0.73, 12.68], [-10.12, 1.44, 14.73], [-10.02, -0.18, 16.62], [-10.1, 2.91, 6.58], [-11.36, 3.64, 8.6], [-11.35, 2.19, 10.64], [-10.09, 2.92, 12.72], [-11.34, 3.64, 14.83], [-11.34, 2.13, 16.93], [-10.1, -1.46, 6.58], [-11.36, -0.73, 8.6], [-12.61, 4.37, 10.64], [-10.1, -1.47, 12.69], [-11.37, -0.77, 14.71], [-12.64, 4.25, 16.93], [-6.31, 0.72, 6.58], [-7.57, 1.45, 8.6], [-7.57, 0.0, 10.64], [-6.31, 0.72, 12.67], [-7.57, 1.42, 14.71], [-7.53, -0.19, 16.77], [-7.57, 2.91, 6.58], [-8.83, 3.64, 8.6], [-8.83, 2.19, 10.64], [-7.56, 2.91, 12.71], [-8.8, 3.63, 14.78], [-8.84, 2.13, 16.71], [-8.83, 5.1, 6.58], [-8.83, -0.73, 8.6], [-10.09, 4.37, 10.64], [-8.83, 5.09, 12.68], [-8.8, -0.78, 14.7], [-10.04, 4.24, 17.0], [-3.79, 0.72, 6.58], [-5.05, 1.45, 8.6], [-5.04, 0.0, 10.64], [-3.79, 0.73, 12.66], [-5.06, 1.45, 14.69], [-5.04, -0.04, 16.68], [-5.05, 2.91, 6.58], [-6.31, 3.64, 8.6], [-6.3, 2.19, 10.64], [-5.04, 2.92, 12.69], [-6.29, 3.66, 14.8], [-6.33, 2.19, 16.72], [-6.31, 5.1, 6.58], [-6.31, -0.73, 8.6], [-7.57, 4.37, 10.64], [-6.3, 5.09, 12.69], [-6.29, -0.76, 14.72], [-7.52, 4.34, 17.02], [-1.26, 0.72, 6.58], [-2.52, 1.45, 8.6], [-2.52, 0.0, 10.64], [-1.26, 0.75, 12.67], [-2.56, 1.47, 14.68], [-2.53, 0.0, 16.77], [-2.52, 2.91, 6.58], [-3.79, 3.64, 8.6], [-3.78, 2.19, 10.64], [-2.52, 2.93, 12.68], [-3.79, 3.7, 14.73], [-3.84, 2.33, 16.69], [-3.79, 5.1, 6.58], [-5.05, 5.82, 8.6], [-5.04, 4.37, 10.64], [-3.77, 5.11, 12.68], [-5.03, 5.83, 14.71], [-5.08, 4.37, 17.06], [-12.62, -1.46, 6.58], [-13.88, -0.73, 8.6], [-13.88, -2.18, 10.64], [-12.62, -1.46, 12.68], [-13.89, -0.72, 14.71], [-1.3, 6.54, 16.93], [-13.88, 0.72, 6.58], [-1.26, 3.64, 8.6], [-1.26, 2.19, 10.64], [-13.88, 0.74, 12.69], [-1.26, 3.71, 14.71], [-1.36, 2.24, 16.59], [-1.26, 5.1, 6.58], [-2.52, 5.82, 8.6], [-2.52, 4.37, 10.64], [-1.25, 5.13, 12.7], [-2.52, 5.88, 14.75], [-2.58, 4.47, 16.83], [-6.24, 4.49, 29.4], [-7.7, 2.78, 28.14], [-6.99, -0.9, 28.15], [-9.08, 0.67, 27.57], [-7.98, 4.22, 26.21], [-9.38, 2.26, 25.44], [-8.78, -0.93, 25.43], [-7.35, 0.94, 24.45], [-6.25, 4.63, 23.37], [-7.34, 2.59, 22.44], [-7.3, -0.74, 22.24], [-9.12, 0.88, 21.43], [-8.01, 4.04, 20.37], [-5.65, 2.82, 19.46], [-5.79, -0.51, 19.25], [-7.53, 1.3, 18.64], [-9.71, 3.95, 29.4], [-11.17, 2.24, 28.14], [-10.46, -1.45, 28.15], [-12.55, 0.12, 27.57], [-11.45, 3.68, 26.21], [-12.86, 1.72, 25.44], [-12.25, -1.47, 25.43], [-10.82, 0.4, 24.45], [-9.67, 3.83, 23.38], [-11.39, 2.07, 22.27], [-10.19, -1.17, 22.48], [-12.52, -0.05, 21.47], [-11.57, 3.9, 20.39], [-9.85, 2.41, 19.26], [-8.57, -0.9, 19.47], [-10.88, 0.16, 18.71], [-13.18, 3.4, 29.4], [-14.64, 1.69, 28.14], [-13.93, -1.99, 28.15], [-2.14, 1.76, 27.57], [-14.92, 3.13, 26.21], [-2.44, 3.36, 25.44], [-1.84, 0.17, 25.43], [-14.29, -0.15, 24.45], [-13.2, 3.55, 23.38], [-14.3, 1.51, 22.45], [-0.35, 0.33, 22.24], [-2.18, 1.95, 21.43], [-1.08, 5.1, 20.38], [-12.64, 1.79, 19.59], [-12.65, -1.61, 19.32], [-0.48, 2.34, 18.7], [-2.77, 5.04, 29.4], [-4.23, 3.33, 28.14], [-3.52, -0.35, 28.15], [-5.61, 1.22, 27.57], [-4.51, 4.77, 26.21], [-5.91, 2.81, 25.44], [-5.31, -0.38, 25.43], [-3.88, 1.49, 24.45], [-2.74, 4.91, 23.38], [-4.45, 3.13, 22.25], [-3.26, -0.11, 22.44], [-5.58, 1.03, 21.42], [-4.59, 4.91, 20.34], [-2.88, 3.36, 19.2], [-1.58, 0.17, 19.54], [-3.85, 1.06, 18.64]], "largest_force_eV_per_A": 0.015}, "notes_on_the_results": {"warnings": ["The calculated cell of TiSe differs in shape from its measured one by over 5%, so the fit and the strains may not be the real crystal's.", "In the joined cell, through much of the slab of TiSe, some distances between neighbours have changed by about 0.4 Å beyond any strain, so it may no longer have the structure that is named."]}, "run_times": ["structure search with the learned potential PET-MAD and D3 (166 atoms): 288 s on 16 vCPUs (AMD EPYC).", "r²SCAN+rVV10 relaxation of a slab in our DFT code, 3 runs (64 to 166 atoms): 197 to 855 s each on 16 vCPUs (AMD EPYC).", "r²SCAN+rVV10 single point of a slab in our DFT code, 3 runs (64 to 166 atoms): 64 to 523 s each on 16 vCPUs (AMD EPYC, Intel Xeon)."]}